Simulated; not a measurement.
{"material": "amorphous SiO₂/largely crystalline HfO₂ with an oxide layer of V", "family": "dipole layers between amorphous silica and largely crystalline hafnia", "design": {"dopant": "V", "codopant": null, "share": 50}, "added_cations_1e14_per_cm2": {"V": 7.26}, "method": "Learned potentials made this structure. NEP89 quenched the two films, and PET-MAD relaxed them, and then, with every mass set to 25 u, melted the middle of the stack at 5000 K, held it at 3200 K for 4.5 ps, cooled it to 1400 K in 9 ps and then to 100 K, and relaxed it. r²SCAN at 500 eV (PAW, Γ point, dipole correction) then relaxed it for up to 12 steps, towards 0.12 eV/Å. Atoms tagged 0 stayed where the potentials put them, and those tagged 2 moved as one body. The undoped stacks' and crystalline oxides' values were calculated beforehand in the DFT code, with the same PAW files. A threshold shift is the vacuum step of a blank, which is the same stack with a layer of HfO₂, less this stack's.", "check_against_measurements": "This method missed its check: for six elements, differences between mean shifts were 0.32 V off, where 0.25 was allowed and predicting no change gives 0.44. That supports a large change's direction, and not its size. The other quantities are unchecked. No measured shift was compared for V.", "limits": "There is no silicon channel, gate metal or fixed charge, and the layer was put at the interface by hand. The potentials have no explicit long-range electrostatics. PET-MAD's energies favour large dipoles more than r²SCAN's do, so it probably exaggerates differences between layers. The slab's free faces can set its gap. The melt's height is fixed by an assumed volume for each oxide, which the added thickness mostly repeats.", "note": "This is one small glass. Its step scatters from glass to glass by 0.6 to 1.2 V, depending on the layer, so only the mean of many is a prediction. A state's shares are as the DFT code divides it among the atoms, and another division would give other shares.", "zero_of_the_shifts": "The blank only adds HfO₂ to HfO₂, which should shift nothing, yet its vacuum step lies 0.26 ± 0.05 V from that of the stack with no layer, for an unknown cause. So the zero of these shifts is unsure by about that much, and those from the blank were mostly more negative than the measured ones.", "threshold_shift_of_all_cells_V": {"mean": -0.254, "standard_error": 0.067, "cells": 125, "mean_from_the_stack_with_no_layer": 0.003}, "r2SCAN": {"vacuum_step_hafnia_less_silica_eV": -0.893, "slab_gap_eV": 1.897, "highest_filled_state_shares": {"O": 0.95, "Si": 0.0, "Hf": 0.05, "V": 0.0}, "lowest_empty_state_shares": {"O": 0.25, "Si": 0.0, "Hf": 0.03, "V": 0.73}, "threshold_shift_V": -0.502, "largest_force_left_eV_per_angstrom": 0.093, "dopants": {"V": {"effective_coordination_number": 3.77, "oxygen_bond_angstrom": 1.724, "share_of_its_oxygens_on_Si": 0.14, "share_of_its_oxygens_on_Hf": 0.72}}, "Si_O_Si_bridges": 45, "oxygens_on_one_Si": 6, "O_O_bonds": 0}, "structure_from_the_learned_potentials": {"cell_angstrom": [10.5, 10.5, 30.0], "elements": "O O Si O Si O O O O O Si Si O O O O O O O Si O O Si O O O O O Si O O O O Si O Si O Si O O Si O O O Si O O O Si O Si Si Si Si Si O O O O O O O O O Si Si Si Si O Si O Si O O O Hf O O O O O O O Hf Hf O O O O O Hf Hf O O O O O O Hf Hf O O Hf O Hf O O Hf Hf O Hf Hf O O Hf O Hf O O Hf O O O O O O Hf O Hf O O Hf O O O Hf O Hf Hf O O Hf Hf O V O O O V O O O O V O O O O O O V O V V O O V V O O O O", "tags": "1110110010000111110001001100101010111010100110110100000000110000011111112122121211122221112122111121111112211221122212222121222211221112112221121111111111111111111111111111", "positions_angstrom": [[0.15, 6.894, 13.895], [10.234, 4.717, 9.483], [2.421, 0.297, 9.363], [2.556, 7.418, 8.658], [9.863, 0.346, 13.347], [8.473, 10.014, 12.948], [2.048, 0.667, 7.831], [3.734, 3.728, 5.898], [1.52, 9.535, 9.819], [0.396, 8.59, 7.614], [4.088, 7.032, 8.308], [5.14, 9.681, 6.779], [4.251, 5.845, 7.221], [0.486, 9.793, 13.765], [4.503, 10.265, 12.139], [7.074, 3.664, 12.314], [0.031, 7.376, 9.774], [1.304, 3.421, 11.548], [7.866, 5.01, 7.509], [4.957, 4.532, 6.582], [5.914, 10.472, 7.981], [8.398, 10.434, 8.998], [1.022, 4.642, 8.472], [4.654, 8.32, 7.518], [8.049, 1.773, 10.827], [6.289, 9.552, 10.281], [7.579, 8.41, 7.81], [7.849, 2.363, 8.248], [0.714, 2.02, 10.965], [9.134, 9.117, 5.737], [10.458, 1.256, 12.158], [1.551, 3.405, 7.56], [6.89, 4.0, 9.921], [1.189, 8.236, 8.962], [5.839, 8.67, 13.651], [10.167, 5.994, 10.541], [4.176, 7.719, 11.756], [7.139, 3.821, 8.328], [3.578, 5.155, 11.629], [9.204, 5.132, 5.366], [2.078, 4.786, 11.111], [6.347, 9.361, 5.704], [3.873, 10.435, 6.106], [2.271, 4.847, 9.484], [4.396, 8.836, 12.892], [7.524, 7.031, 5.622], [6.131, 6.036, 11.858], [2.111, 1.428, 10.436], [2.306, 0.413, 6.248], [3.974, 10.472, 9.568], [7.704, 5.474, 5.96], [7.001, 9.549, 8.804], [0.225, 5.644, 5.753], [2.143, 3.384, 6.018], [7.676, 8.526, 6.184], [5.615, 3.677, 7.799], [6.231, 4.824, 5.554], [2.024, 1.841, 5.514], [4.872, 6.524, 9.616], [10.243, 1.905, 9.626], [0.423, 7.21, 5.297], [0.58, 5.734, 7.347], [1.295, 9.807, 5.582], [1.266, 4.502, 5.189], [0.193, 8.676, 6.022], [4.686, 6.305, 11.215], [7.492, 5.244, 12.184], [8.684, 1.476, 9.37], [8.713, 5.824, 11.234], [6.799, 2.76, 11.008], [5.53, 1.753, 10.836], [5.113, 0.167, 10.7], [9.213, 6.933, 22.976], [10.33, 8.021, 21.208], [7.464, 9.686, 24.75], [5.716, 8.397, 24.37], [3.998, 0.312, 21.206], [2.218, 4.413, 22.787], [1.98, 7.711, 20.009], [3.967, 2.003, 24.809], [2.145, 9.425, 16.243], [6.908, 1.476, 17.118], [4.884, 9.658, 16.67], [9.22, 3.155, 24.375], [0.465, 0.569, 23.276], [5.721, 4.405, 22.79], [0.469, 2.003, 24.804], [2.687, 5.27, 18.907], [0.534, 0.073, 21.005], [3.924, 3.058, 20.667], [9.214, 8.398, 24.369], [9.166, 9.683, 20.573], [3.961, 9.688, 24.744], [7.465, 7.246, 24.797], [0.846, 4.418, 17.256], [4.094, 8.336, 20.951], [8.928, 3.076, 18.745], [0.72, 6.935, 17.949], [7.465, 5.814, 23.27], [6.681, 9.796, 17.598], [7.521, 0.402, 21.148], [9.337, 1.272, 14.602], [5.731, 9.514, 20.688], [3.877, 5.578, 21.192], [7.299, 6.711, 19.338], [3.962, 7.248, 24.796], [3.965, 4.443, 24.742], [2.292, 4.112, 20.669], [7.424, 1.681, 19.392], [0.461, 9.689, 24.741], [3.964, 5.816, 23.27], [3.991, 6.9, 19.56], [7.48, 3.058, 20.905], [7.469, 2.001, 24.811], [3.966, 0.569, 23.282], [0.467, 4.444, 24.738], [9.273, 4.355, 17.184], [5.719, 9.656, 22.792], [2.216, 6.936, 22.972], [5.72, 3.152, 24.377], [2.218, 1.684, 22.988], [5.957, 3.088, 18.845], [5.715, 6.93, 22.98], [0.511, 5.62, 21.048], [2.213, 9.659, 22.786], [9.218, 4.408, 22.787], [2.218, 3.155, 24.372], [5.718, 1.68, 22.995], [2.418, 9.727, 20.71], [0.527, 3.188, 20.584], [9.216, 1.684, 22.991], [7.467, 0.567, 23.283], [7.844, 8.022, 17.596], [7.51, 5.594, 21.069], [3.156, 8.652, 13.871], [2.214, 8.4, 24.366], [5.695, 8.202, 18.942], [5.614, 4.111, 20.693], [0.464, 5.818, 23.265], [7.47, 4.442, 24.745], [9.209, 9.659, 22.79], [9.26, 4.163, 20.584], [1.42, 8.342, 14.685], [0.466, 7.248, 24.792], [0.376, 7.075, 19.988], [8.449, 0.022, 18.78], [0.955, 5.876, 11.55], [6.646, 1.666, 14.252], [7.744, 1.555, 15.369], [1.991, 6.418, 15.76], [9.319, 6.3, 16.374], [8.227, 7.828, 14.526], [10.17, 8.825, 16.187], [3.385, 9.152, 17.32], [9.284, 5.767, 19.131], [5.117, 3.902, 16.363], [9.9, 8.463, 18.985], [7.313, 5.047, 17.591], [10.044, 4.447, 14.98], [8.022, 5.53, 13.675], [1.837, 5.797, 17.314], [2.942, 9.98, 18.737], [6.416, 3.541, 17.174], [9.588, 7.851, 17.32], [7.478, 10.082, 15.628], [5.855, 0.308, 19.155], [7.46, 9.155, 14.11], [9.464, 5.925, 14.585], [5.579, 5.667, 19.36], [3.404, 7.436, 17.643], [7.977, 3.27, 15.996], [7.552, 8.329, 20.608]]}, "structure_after_r2SCAN": {"cell_angstrom": [10.5, 10.5, 30.0], "elements": "O O Si O Si O O O O O Si Si O O O O O O O Si O O Si O O O O O Si O O O O Si O Si O Si O O Si O O O Si O O O Si O Si Si Si Si Si O O O O O O O O O Si Si Si Si O Si O Si O O O Hf O O O O O O O Hf Hf O O O O O Hf Hf O O O O O O Hf Hf O O Hf O Hf O O Hf Hf O Hf Hf O O Hf O Hf O O Hf O O O O O O Hf O Hf O O Hf O O O Hf O Hf Hf O O Hf Hf O V O O O V O O O O V O O O O O O V O V V O O V V O O O O", "tags": "1110110010000111110001001100101010111010100110110100000000110000011111112122121211122221112122111121111112211221122212222121222211221112112221121111111111111111111111111111", "positions_angstrom": [[0.176, 7.219, 14.114], [10.25, 4.729, 9.503], [2.412, 0.32, 9.379], [2.556, 7.418, 8.658], [9.862, 0.627, 13.563], [8.46, 10.265, 13.251], [2.048, 0.667, 7.831], [3.734, 3.728, 5.898], [1.557, 9.524, 9.818], [0.396, 8.59, 7.614], [4.088, 7.032, 8.308], [5.14, 9.681, 6.779], [4.251, 5.845, 7.221], [0.501, 10.109, 14.021], [4.509, 10.343, 12.143], [7.193, 3.747, 12.346], [0.039, 7.388, 9.776], [1.354, 3.46, 11.547], [7.866, 5.01, 7.509], [4.957, 4.532, 6.582], [5.914, 10.472, 7.981], [8.393, 10.445, 9.012], [1.022, 4.642, 8.472], [4.654, 8.32, 7.518], [8.047, 1.805, 10.844], [6.282, 9.606, 10.284], [7.579, 8.41, 7.81], [7.849, 2.363, 8.248], [0.694, 2.068, 11.017], [9.134, 9.117, 5.737], [10.41, 1.424, 12.269], [1.551, 3.405, 7.56], [6.908, 4.033, 9.919], [1.189, 8.236, 8.962], [5.835, 8.966, 13.851], [10.194, 6.013, 10.556], [4.288, 7.759, 11.946], [7.139, 3.821, 8.328], [3.608, 5.225, 11.628], [9.204, 5.132, 5.366], [2.112, 4.833, 11.117], [6.347, 9.361, 5.704], [3.873, 10.435, 6.106], [2.273, 4.872, 9.483], [4.433, 8.972, 12.991], [7.524, 7.031, 5.622], [6.185, 6.064, 11.877], [2.054, 1.398, 10.492], [2.306, 0.413, 6.248], [3.983, 10.59, 9.578], [7.704, 5.474, 5.96], [7.001, 9.549, 8.804], [0.225, 5.644, 5.753], [2.143, 3.384, 6.018], [7.676, 8.526, 6.184], [5.615, 3.677, 7.799], [6.231, 4.824, 5.554], [2.024, 1.841, 5.514], [4.859, 6.626, 9.666], [10.232, 1.921, 9.67], [0.423, 7.21, 5.297], [0.58, 5.734, 7.347], [1.295, 9.807, 5.582], [1.266, 4.502, 5.189], [0.193, 8.676, 6.022], [4.732, 6.378, 11.274], [7.571, 5.345, 12.274], [8.676, 1.488, 9.39], [8.756, 5.875, 11.268], [6.84, 2.84, 11.048], [5.56, 1.83, 10.89], [5.127, 0.248, 10.71], [9.329, 7.391, 23.292], [10.419, 8.457, 21.522], [7.58, 10.144, 25.065], [5.832, 8.855, 24.686], [4.106, 0.772, 21.502], [2.334, 4.871, 23.102], [2.074, 8.176, 20.308], [4.084, 2.461, 25.124], [2.278, 9.784, 16.405], [7.007, 1.864, 17.395], [4.979, 10.078, 16.991], [9.336, 3.612, 24.69], [0.581, 1.027, 23.591], [5.838, 4.863, 23.105], [0.585, 2.461, 25.119], [2.791, 5.727, 19.204], [0.637, 0.516, 21.314], [4.035, 3.534, 20.981], [9.33, 8.856, 24.684], [9.283, 10.131, 20.875], [4.077, 10.145, 25.06], [7.581, 7.704, 25.112], [0.935, 4.847, 17.557], [4.192, 8.8, 21.253], [9.032, 3.516, 19.061], [0.82, 7.358, 18.242], [7.581, 6.272, 23.586], [6.781, 10.221, 17.911], [7.641, 0.859, 21.46], [9.344, 1.624, 14.769], [5.834, 9.978, 21.007], [3.988, 6.048, 21.495], [7.42, 7.178, 19.668], [4.079, 7.706, 25.112], [4.081, 4.901, 25.057], [2.397, 4.576, 20.989], [7.539, 2.123, 19.716], [0.577, 10.146, 25.056], [4.08, 6.274, 23.586], [4.105, 7.36, 19.861], [7.59, 3.514, 21.227], [7.586, 2.459, 25.126], [4.082, 1.027, 23.598], [0.583, 4.902, 25.053], [9.366, 4.782, 17.496], [5.835, 10.114, 23.107], [2.332, 7.394, 23.288], [5.836, 3.609, 24.692], [2.334, 2.141, 23.303], [6.072, 3.516, 19.15], [5.831, 7.388, 23.295], [0.62, 6.079, 21.354], [2.329, 10.117, 23.102], [9.334, 4.866, 23.102], [2.334, 3.613, 24.688], [5.835, 2.138, 23.31], [2.532, 10.188, 21.008], [0.632, 3.651, 20.912], [9.332, 2.142, 23.306], [7.583, 1.024, 23.599], [7.94, 8.446, 17.887], [7.63, 6.056, 21.384], [3.153, 8.857, 13.936], [2.33, 8.858, 24.681], [5.804, 8.656, 19.264], [5.726, 4.57, 21.006], [0.581, 6.276, 23.58], [7.586, 4.9, 25.06], [9.326, 10.117, 23.105], [9.375, 4.612, 20.907], [1.495, 8.67, 14.907], [0.582, 7.706, 25.108], [0.478, 7.534, 20.29], [8.555, 0.462, 19.084], [0.978, 5.909, 11.569], [6.658, 2.136, 14.603], [7.81, 1.951, 15.647], [2.081, 6.837, 16.042], [9.401, 6.704, 16.626], [8.177, 8.068, 14.825], [10.238, 9.224, 16.473], [3.455, 9.581, 17.581], [9.378, 6.2, 19.423], [5.24, 4.275, 16.644], [9.98, 8.87, 19.288], [7.398, 5.448, 17.853], [10.103, 4.853, 15.239], [8.105, 5.762, 13.741], [1.934, 6.218, 17.605], [2.981, 10.401, 19.0], [6.532, 3.931, 17.474], [9.677, 8.232, 17.598], [7.506, 10.432, 15.861], [5.97, 0.756, 19.463], [7.44, 9.425, 14.401], [9.459, 6.281, 14.783], [5.706, 6.125, 19.67], [3.509, 7.88, 17.936], [8.116, 3.643, 16.306], [7.657, 8.793, 20.919]]}, "run_times": ["melt and quench of 2 cells with the learned potential PET-MAD, 64 runs (172 atoms): 2,081 to 5,936 s each on 4 vCPUs (AMD EPYC, Intel Xeon).", "r²SCAN relaxation, 128 runs (172 atoms): 104 to 733 s each on 16 vCPUs (AMD EPYC, Intel Xeon).", "HSE06 single point, 4 runs (172 atoms): 557 to 805 s each on 16 vCPUs (AMD EPYC)."]}